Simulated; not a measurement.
{"material": "ZrO2 with Al on 3.12% of the cation sites, Y on 3.12% of the cation sites and compensating vacancies on 1.56% of the O sites, stress-free", "series": ["Fluorite oxides with 1 Al on cation sites, 1 Y on cation sites and 1 anion vacancy, in a cell of 32 formula units, stress-free: the host changes", "ZrO2 with 1 Al on cation sites, 1 X on cation sites and 1 anion vacancy, in a cell of 32 formula units, stress-free: the element X changes", "ZrO2 with n Al on cation sites, n Y on cation sites and n anion vacancies, in a cell of 32 formula units, stress-free: the number n changes"], "method": "Plane-wave PAW DFT in our DFT code, with static nuclei, in a neutral periodic cell of 32 formula units, Zr30AlYO63. Structures were searched with the learned potential PET-MAD, which also proposed the steps, and relaxed on r²SCAN+rVV10's forces at the k-point (¼, ¼, ¼). Values in r²SCAN, PBEsol and LDA are each relaxed again in that functional, on its own lattice, and HSE06's are single points on the r²SCAN+rVV10 structures. Energies, gaps and charges are taken on four k-points that include Γ, after a search for lower electronic states, which also tries spin in the main method, and in the others if the gap is narrow. A gap is between the last filled and the first empty level there, a defect's included. The smooth cutoff is centred at 570 eV, or 510 eV in HSE06. The cell's edges are free and its angles held, but for the monoclinic phase's own. The polar phase's long axis is a, its polar and spacer layers alternate along b, and its polar axis is c. Space groups are those of the pure oxides. Each phase was tested for a plateau by relaxing its atoms further, towards 0.001 eV/Å, and then its cell if they moved, and any fall of over 0.5 meV per formula unit was kept. The cations are in one fixed quasi-random arrangement. Coordinations are Hoppe's effective ones, with their weighted bond lengths. PET-MAD tried each compensating vacancy or guest anion on each site in turn, separately in each stress-free phase. The search for the tetragonal phase leans against forms in which Hf and Zr lose their eighth bond, and of two searches for a sevenfold phase, one that keeps it whole is preferred to one that half collapses. Two cells' levels are lined up by the mean electrostatic potential at their O atoms. There is no vibrational, surface or interface energy.", "known_errors": ["The checks against measurements give mean differences, for r²SCAN+rVV10 unless another method is named. Our marks were set beforehand. A value's is in brackets, and changes between compositions or stresses have to be within 50% of their size, with 80% going the right way.", "The polar phase's lattice constants, against measured ones of HfO2 with Ce, Y or Zr and of ZrO2: 0.6% off on 16 values (mark 1%). This met our marks.", "The HSE06 gap, against a film of Hf0.5Zr0.5O2: 6% too high on 1 value (mark 10%). This met our marks.", "The tetragonal phase's energy over the monoclinic's at 0 K, against the heats of that change in hot HfO2 and ZrO2: 28% too high on 2 values (mark 30%); the change is 98% off. This missed our marks.", "Whether the dopants with which one lab found a high remanent polarisation (Y, La, Sr, Ba, Nd, Sm and Er) favour polar over monoclinic HfO2, at 6.25%, more than those with a low one (Al, Ga, In, Mg, Co and Ni): 42 of 42 pairs go the right way. This met our marks. The order within either group wasn't tested.", "Which way HfO2's phases move with more Y, Sr, Ba, Mg or Ce, against experiment: 5 of 6 go the right way. This met our marks. The wrong one is Mg's.", "Other dopants weren't checked, nor the effects of vacancies or strain.", "VASP's r²SCAN+rVV10 differs by 6% on 23 energies (of 36 meV per formula unit on average).", "In undoped crystals, on 33 energies (of 47 meV per formula unit on average), the differences from the RPA are 6% for r²SCAN+rVV10, 33% for r²SCAN, 13% for PBEsol, 35% for LDA and 50% for HSE06.", "A doped cell's stress-free phases are searched twice, the second time harder. So a lower form may remain.", "Another quasi-random arrangement of the dopants changed 84 energies between phases by 24% on average, and 28 meV per formula unit at most."], "energy_over_the_polar_phase_meV_per_formula_unit": {"monoclinic (P2₁/c)": {"r²SCAN+rVV10": -32.1, "r²SCAN": -44.1, "PBEsol": -49.0, "LDA": -38.4, "HSE06": -54.1, "methods_agree_on_the_sign": "yes"}, "antipolar orthorhombic (Pbca)": {"r²SCAN+rVV10": -12.4, "r²SCAN": -6.3, "PBEsol": -10.2, "LDA": -13.9, "HSE06": -2.0, "methods_agree_on_the_sign": "too close to tell"}, "tetragonal (P4₂/nmc)": {"r²SCAN+rVV10": -8.0, "r²SCAN": -1.4, "PBEsol": -6.1, "LDA": -24.1, "HSE06": 1.6, "methods_agree_on_the_sign": "too close to tell"}}, "lowest_of_these": {"r²SCAN+rVV10": "monoclinic", "r²SCAN": "monoclinic", "PBEsol": "monoclinic", "LDA": "monoclinic", "HSE06": "monoclinic"}, "r²SCAN+rVV10_over_the_polar_phase_in_two_other_quasi_random_arrangements_searched_once_meV_per_formula_unit": [{"monoclinic": -39.6, "antipolar": -20.2, "tetragonal": -7.8}, {"monoclinic": -31.2, "antipolar": -8.3, "tetragonal": -7.9}], "changes": {"from": "ZrO2, stress-free", "the monoclinic (P2₁/c) phase's energy over the polar phase's, in meV per formula unit": {"r²SCAN+rVV10": 2.1, "r²SCAN": 6.3, "PBEsol": 3.7, "LDA": 1.1, "HSE06": 8.6, "methods_agree_on_the_sign": "too close to tell"}, "the antipolar orthorhombic (Pbca) phase's energy over the polar phase's, in meV per formula unit": {"r²SCAN+rVV10": 1.4, "r²SCAN": 3.7, "PBEsol": 1.0, "LDA": -0.7, "HSE06": 5.4, "methods_agree_on_the_sign": "too close to tell"}, "the tetragonal (P4₂/nmc) phase's energy over the polar phase's, in meV per formula unit": {"r²SCAN+rVV10": -34.8, "r²SCAN": -31.8, "PBEsol": -32.1, "LDA": -34.2, "HSE06": -30.1, "methods_agree_on_the_sign": "yes"}, "the polar phase's gap, in eV": {"r²SCAN+rVV10": -0.36, "r²SCAN": -0.28, "PBEsol": -0.25, "LDA": -0.32, "HSE06": -0.33, "methods_agree_on_the_sign": "yes"}, "the polar phase's last filled and first empty levels, in eV": {"HSE06": [0.01, -0.31]}}, "phases": {"polar orthorhombic (Pca2₁)": {"search": "PET-MAD relaxed 91 starts, of which 91 kept this phase, and r²SCAN+rVV10 refined 15.", "r²SCAN+rVV10": {"a_b_c_A": [5.275, 5.07, 5.1], "volume_per_cation_site_A3": 34.09, "by_element": {"Al": {"coordination": 4.9, "bond_A": 1.881, "bader_charge_e": 2.58}, "Zr": {"coordination": 6.6, "bond_A": 2.14, "bader_charge_e": 2.69}, "Y": {"coordination": 6.9, "bond_A": 2.264, "bader_charge_e": 2.25}, "O": {"coordination": 3.3, "bond_A": 2.132, "bader_charge_e": -1.36}}, "mean_anion_shifts_from_fluorite_A": {"tetragonal_along_a": 0.354, "polar_along_c": 0.25, "antipolar_along_c": 0.256}, "rms_shift_from_the_pure_phase_A": 0.13}, "r²SCAN": {"a_b_c_A": [5.293, 5.08, 5.113]}, "PBEsol": {"a_b_c_A": [5.26, 5.059, 5.088]}, "LDA": {"a_b_c_A": [5.213, 5.025, 5.048]}, "gap_eV": {"r²SCAN+rVV10": 4.04, "r²SCAN": 4.12, "PBEsol": 3.62, "LDA": 3.58, "HSE06": 5.19}, "lowest_sites_found": [{"what": "anion vacancy", "bonded_sites": ["Al", "Zr", "Zr"], "nearest_dopant_A": 2.0}]}, "monoclinic (P2₁/c)": {"search": "PET-MAD relaxed 91 starts, of which 91 kept this phase, and r²SCAN+rVV10 refined 15.", "r²SCAN+rVV10": {"a_b_c_A": [5.281, 5.14, 5.22], "angles_deg": [90.0, 90.0, 99.3], "volume_per_cation_site_A3": 34.96, "by_element": {"Al": {"coordination": 4.9, "bond_A": 1.906, "bader_charge_e": 2.59}, "Zr": {"coordination": 6.6, "bond_A": 2.139, "bader_charge_e": 2.68}, "Y": {"coordination": 6.8, "bond_A": 2.259, "bader_charge_e": 2.24}, "O": {"coordination": 3.4, "bond_A": 2.133, "bader_charge_e": -1.35}}}, "r²SCAN": {"a_b_c_A": [5.314, 5.162, 5.22], "angles_deg": [90.0, 90.0, 99.6]}, "PBEsol": {"a_b_c_A": [5.284, 5.137, 5.203], "angles_deg": [90.0, 90.0, 99.7]}, "LDA": {"a_b_c_A": [5.231, 5.095, 5.171], "angles_deg": [90.0, 90.0, 99.6]}, "gap_eV": {"r²SCAN+rVV10": 4.14, "r²SCAN": 4.13, "PBEsol": 3.65, "LDA": 3.65, "HSE06": 5.25}, "last_filled_and_first_empty_levels'_shifts_from_the_polar_phase_eV": {"HSE06": [-0.04, 0.02]}, "lowest_sites_found": [{"what": "anion vacancy", "bonded_sites": ["Al", "Zr", "Zr"], "nearest_dopant_A": 2.0}]}, "antipolar orthorhombic (Pbca)": {"search": "PET-MAD relaxed 91 starts, of which 90 kept this phase, and r²SCAN+rVV10 refined 14.", "r²SCAN+rVV10": {"a_b_c_A": [5.251, 5.036, 5.091], "volume_per_cation_site_A3": 33.66, "by_element": {"Al": {"coordination": 4.9, "bond_A": 1.903, "bader_charge_e": 2.59}, "Zr": {"coordination": 6.7, "bond_A": 2.145, "bader_charge_e": 2.69}, "Y": {"coordination": 6.9, "bond_A": 2.276, "bader_charge_e": 2.25}, "O": {"coordination": 3.4, "bond_A": 2.136, "bader_charge_e": -1.36}}}, "r²SCAN": {"a_b_c_A": [5.261, 5.05, 5.106]}, "PBEsol": {"a_b_c_A": [5.239, 5.026, 5.079]}, "LDA": {"a_b_c_A": [5.201, 4.989, 5.038]}, "gap_eV": {"r²SCAN+rVV10": 4.24, "r²SCAN": 4.26, "PBEsol": 3.74, "LDA": 3.72, "HSE06": 5.36}, "last_filled_and_first_empty_levels'_shifts_from_the_polar_phase_eV": {"HSE06": [-0.12, 0.06]}, "lowest_sites_found": [{"what": "anion vacancy", "bonded_sites": ["Al", "Zr", "Zr"], "nearest_dopant_A": 2.1}]}, "tetragonal (P4₂/nmc)": {"search": "PET-MAD relaxed 91 starts, of which 91 kept this phase, and r²SCAN+rVV10 refined 18.", "r²SCAN+rVV10": {"a_b_c_A": [5.19, 5.084, 5.083], "volume_per_cation_site_A3": 33.53, "by_element": {"Al": {"coordination": 4.0, "bond_A": 1.819, "bader_charge_e": 2.59}, "Zr": {"coordination": 6.6, "bond_A": 2.149, "bader_charge_e": 2.69}, "Y": {"coordination": 7.7, "bond_A": 2.322, "bader_charge_e": 2.27}, "O": {"coordination": 3.3, "bond_A": 2.139, "bader_charge_e": -1.36}}, "rms_shift_from_the_pure_phase_A": 0.14, "share_of_Hf_and_Zr_with_eight_bonds_of_those_that_vacancies_allow": 0.95}, "r²SCAN": {"a_b_c_A": [5.216, 5.095, 5.095]}, "PBEsol": {"a_b_c_A": [5.168, 5.072, 5.07]}, "LDA": {"a_b_c_A": [5.1, 5.036, 5.032]}, "gap_eV": {"r²SCAN+rVV10": 4.43, "r²SCAN": 4.43, "PBEsol": 3.93, "LDA": 3.93, "HSE06": 5.55}, "last_filled_and_first_empty_levels'_shifts_from_the_polar_phase_eV": {"HSE06": [-0.09, 0.27]}, "lowest_sites_found": [{"what": "anion vacancy", "bonded_sites": ["Zr", "Zr", "Zr", "Zr"], "nearest_dopant_A": 4.3}]}, "non-polar orthorhombic (Pbcn)": {"search": "PET-MAD relaxed 171 starts, of which 50 kept this phase, and r²SCAN+rVV10 refined 4.", "not_found": "In r²SCAN+rVV10 it relaxed to a structure nearer to the tetragonal phase. It ended 0.14 Å rms from the pure tetragonal phase, with 0 atoms over 0.7 Å from its sites, and 11% of the way to the polar phase. That end lies at +2.7 meV per formula unit from the polar phase."}}, "r²SCAN+rVV10_structure_of_the_polar_phase": {"cell_A": [[10.55, 0.0, 0.0], [0.0, 10.139, 0.0], [0.0, 0.0, 10.2]], "fractional_positions": {"Al": "0.0538 0.0293 0.0337", "Zr": "0.0139 0.0090 0.4967; 0.9882 0.2396 0.2439; 0.9814 0.2405 0.7517; 0.0131 0.5128 0.9984; 0.0140 0.5045 0.4966; 0.9867 0.7435 0.2479; 0.9878 0.7354 0.7334; 0.2418 0.0047 0.2575; 0.2243 0.0081 0.7575; 0.2660 0.2466 0.9989; 0.2639 0.2414 0.5026; 0.2321 0.5075 0.7483; 0.2599 0.7442 0.9992; 0.2653 0.7420 0.4995; 0.5156 0.0081 0.9981; 0.5145 0.0114 0.4989; 0.4859 0.2410 0.2485; 0.4825 0.2408 0.7470; 0.5093 0.5054 0.0002; 0.5145 0.5096 0.5002; 0.4840 0.7404 0.2513; 0.4802 0.7431 0.7500; 0.7388 0.0054 0.2453; 0.7334 0.0101 0.7439; 0.7667 0.2406 0.9952; 0.7661 0.2410 0.4942; 0.7372 0.5009 0.2512; 0.7335 0.5066 0.7516; 0.7459 0.7377 0.0103; 0.7630 0.7415 0.4984", "Y": "0.2366 0.5073 0.2499", "O": "0.1496 0.1408 0.1323; 0.1156 0.1454 0.3790; 0.1331 0.1434 0.6325; 0.1034 0.1432 0.8893; 0.0637 0.4026 0.1650; 0.1776 0.4062 0.4390; 0.0635 0.4108 0.6801; 0.1813 0.4120 0.9263; 0.1255 0.6529 0.1193; 0.1125 0.6478 0.3777; 0.1327 0.6432 0.6223; 0.1101 0.6468 0.8701; 0.0676 0.9162 0.1830; 0.1826 0.9103 0.4325; 0.0624 0.9088 0.6772; 0.1513 0.9081 0.9372; 0.3941 0.0995 0.1273; 0.3668 0.1103 0.3773; 0.3828 0.1055 0.6261; 0.3575 0.1072 0.8764; 0.3263 0.3338 0.1690; 0.4297 0.3443 0.4260; 0.3165 0.3418 0.6787; 0.4319 0.3416 0.9226; 0.3871 0.6142 0.1208; 0.3714 0.6130 0.3806; 0.3832 0.6085 0.6267; 0.3582 0.6089 0.8753; 0.3169 0.8409 0.1773; 0.4288 0.8491 0.4235; 0.3103 0.8419 0.6828; 0.4239 0.8476 0.9242; 0.6430 0.1368 0.1224; 0.6173 0.1413 0.3723; 0.6331 0.1459 0.6220; 0.6077 0.1413 0.8737; 0.5695 0.4050 0.1755; 0.6795 0.4075 0.4270; 0.5670 0.4104 0.6799; 0.6821 0.4121 0.9278; 0.6317 0.6356 0.1307; 0.6164 0.6436 0.3770; 0.6351 0.6438 0.6283; 0.6054 0.6432 0.8794; 0.5762 0.8970 0.1661; 0.6814 0.9070 0.4209; 0.5651 0.9075 0.6738; 0.6917 0.9064 0.9218; 0.9067 0.1069 0.1029; 0.8667 0.1054 0.3651; 0.8837 0.1090 0.6162; 0.8504 0.1209 0.8590; 0.8165 0.3332 0.1772; 0.9286 0.3426 0.4190; 0.8153 0.3453 0.6697; 0.9233 0.3574 0.9165; 0.8791 0.6034 0.1247; 0.8640 0.6085 0.3740; 0.8831 0.6045 0.6233; 0.8633 0.6432 0.8763; 0.8254 0.8440 0.1651; 0.9301 0.8429 0.4266; 0.8204 0.8436 0.6768"}}, "run_times": ["one phase's search with PET-MAD, and its r²SCAN+rVV10 relaxations in our DFT code, 20 runs (95 atoms): 244 to 1,620 s each on 8 vCPUs (AMD EPYC, Intel Xeon).", "tighter r²SCAN+rVV10 relaxations of the phases in our DFT code, 12 runs (95 atoms): 56 to 199 s each on 8 vCPUs (AMD EPYC, Intel Xeon).", "r²SCAN+rVV10 single points in our DFT code, with a search for lower electronic states and Bader charges (95 atoms): 1,022 s on 8 vCPUs (AMD EPYC).", "the phases, bands and saddle relaxed again in r²SCAN, in our DFT code, with steps from PET-MAD (95 atoms): 2,451 s on 8 vCPUs (Intel Xeon).", "tighter r²SCAN relaxations of the phases in our DFT code (95 atoms): 229 s on 8 vCPUs (Intel Xeon).", "r²SCAN single points in our DFT code, with a search for lower electronic states (95 atoms): 1,061 s on 8 vCPUs (Intel Xeon).", "the phases, bands and saddle relaxed again in PBEsol, in our DFT code, with steps from PET-MAD (95 atoms): 1,153 s on 8 vCPUs (Intel Xeon).", "tighter PBEsol relaxations of the phases in our DFT code (95 atoms): 124 s on 8 vCPUs (Intel Xeon).", "PBEsol single points in our DFT code, with a search for lower electronic states (95 atoms): 215 s on 8 vCPUs (Intel Xeon).", "the phases, bands and saddle relaxed again in LDA, in our DFT code, with steps from PET-MAD (95 atoms): 1,320 s on 8 vCPUs (Intel Xeon).", "tighter LDA relaxations of the phases in our DFT code (95 atoms): 134 s on 8 vCPUs (Intel Xeon).", "LDA single points in our DFT code, with a search for lower electronic states (95 atoms): 114 s on 8 vCPUs (Intel Xeon).", "HSE06 single points in our DFT code, with a search for lower electronic states (95 atoms): 2,512 s on 16 vCPUs (AMD EPYC 9755).", "r²SCAN+rVV10 single points in our DFT code, with a search for lower electronic states, 2 runs (95 atoms): 168 to 193 s each on 8 vCPUs (Intel Xeon)."]}